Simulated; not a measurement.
{"formula": "Na3Bi", "space_group": "Fm-3m", "property": "Seebeck coefficient against doping and temperature", "of": {"carriers": "electrons"}, "method": {"name": "Boltzmann equation at a constant relaxation time, on r²SCAN's bands with spin–orbit coupling and without rVV10", "program": "The DFT code and BoltzTraP2 26.3.1", "known_error": "In our tests on six undoped semimetals at 300 K, it had the wrong sign in four, and missed the measured coefficients by 9 to 177 μV/K. In later tests with the DFT code on ScAs and WSi₂, whose bands overlap by over 1 eV, it had the right signs, and missed their small coefficients by up to 7 μV/K. In our tests on 18 doped crystals with gaps under 1 eV in r²SCAN, it missed 76 measured coefficients by 24 μV/K in the median, and nine in ten by under 100."}, "notes": ["BoltzTraP2 interpolated the bands from 74 k-points that symmetry leaves distinct, and misses further points near the edges by about 1 meV.", "The undoped values hang on the gap, and the coefficient above all on the assumption that electrons and holes have the same relaxation time.", "Each mass is that of one parabolic band with as many electrons and the same conductivity or Seebeck coefficient. Those are of the electrons alone, and count the undoped crystal's own among them.", "While one sign of carrier conducts, the coefficient depends on how the relaxation time changes with energy, and not on its length. The second set of values has scattering in proportion to the density of states, which in doped crystals missed measurements by more, nearly always falling short, and sometimes had the wrong sign.", "Doping only moves the Fermi level in the static crystal's bands, which is crude at 10²¹ per cm³. Phonon drag and polarons are left out, and whether the crystal can be so doped or so heated isn't calculated.", "The remaining notes are on the crystal's structure and ground state.", "Without spin–orbit coupling, the gap in r²SCAN+rVV10 of a compound of Pb, Bi or Po can be far wider than the real one, as it is in PbTe and Bi₂Te₃.", "With spin–orbit coupling a gap in r²SCAN+rVV10 is usually too narrow, so it needn't be nearer the real one than the gap without."], "caution": "Some of these results are doubtful; see the notes after them.", "structure": {"cell": {"a": 7.564}, "sites": [["Na", "4a", 0, 0, 0], ["Na", "8c", 0.25, 0.25, 0.25], ["Bi", "4b", 0.5, 0.5, 0.5]], "relaxed_in": "r²SCAN+rVV10", "starting_structure": "a calculated one from the Materials Cloud three-dimensional crystals database, as copied in the data set Massive Atomic Diversity"}, "values": {"net_doping_per_cm3": [1e+18, 1e+19, 1e+20, 1e+21], "seebeck_coefficient_microvolt_per_K": {"300 K": [-78, -46, null, null], "600 K": [-73, -89, null, null], "900 K": [-86, -111, -131, null]}, "seebeck_coefficient_with_scattering_by_density_of_states_microvolt_per_K": {"300 K": [-34, -6, null, null], "600 K": [-36, -14, null, null], "900 K": [-29, -18, 41, null]}, "conductivity_over_relaxation_time_1e18_per_ohm_m_s": {"300 K": [0.73, 2.8, null, null], "600 K": [1.7, 2.8, null, null], "900 K": [3.1, 3.7, 13, null]}, "undoped_seebeck_coefficient_microvolt_per_K": {"300 K": -68, "600 K": -68, "900 K": -83}, "undoped_seebeck_coefficient_with_scattering_by_density_of_states_microvolt_per_K": {"300 K": -45, "600 K": -39, "900 K": -31}, "undoped_conductivity_over_relaxation_time_1e18_per_ohm_m_s": {"300 K": 0.6, "600 K": 1.6, "900 K": 3.1}, "undoped_carriers_of_each_sign_per_cm3": {"300 K": 1.2e+18, "600 K": 4.8e+18, "900 K": 1.3e+19}, "fermi_level_above_the_conduction_band_bottom_eV": {"300 K": [0.1, 0.26, null, null], "600 K": [0.16, 0.24, null, null], "900 K": [0.21, 0.25, 0.47, null]}, "conductivity_mass_in_electron_masses": {"300 K": [0.064, 0.1, null, null], "600 K": [0.092, 0.11, null, null], "900 K": [0.13, 0.14, 0.22, null]}, "seebeck_mass_in_electron_masses": {"300 K": [0.048, 0.071, null, null], "600 K": [0.068, 0.085, null, null], "900 K": [0.12, 0.14, 0.37, null]}, "highest_power_factor_over_relaxation_time_1e10_W_per_m_K2_s": {"300 K": 3.2, "600 K": 12, "900 K": 24}, "doping_at_that_power_factor_per_cm3": {"300 K": 7e+19, "600 K": 9e+19, "900 K": 1e+20}, "seebeck_coefficient_at_that_power_factor_microvolt_per_K": {"300 K": -55, "600 K": -97, "900 K": -128}, "gap_of_these_bands_eV": 0.0}, "ground_state": {"method": "r²SCAN+rVV10", "program": "dft", "energy_above_hull_meV_per_atom": 10, "magnetic_order": "none"}, "notes_on_the_results": {"notes": ["The undoped crystal's own electrons and holes change the coefficient by 10 μV/K or more up to 10¹⁸ per cm³ at 300 K, up to 10¹⁸ at 600 K and up to 10¹⁹ at 900 K, and the second set's often at heavier doping and lower temperature too. Those values hang on the gap, and on giving electrons and holes the same relaxation time. r²SCAN can close a real gap. HSE06 gives these bands no gap.", "The bands have next to no gap or overlap, against a gap of 0.30 eV without spin–orbit coupling. A narrow gap or an overlap can change much with the method, and these results with it.", "Within 0.3 eV of their bottom, the conduction bands have minima at Γ (one valley).", "A null Seebeck coefficient at one doping is where the Fermi level would lie over 0.5 eV beyond the gap, which wasn't calculated.", "The highest power factor is sought among the dopings of 10¹⁷ to 10²¹ per cm³ that give the coefficient the carriers' own sign, and leave the Fermi level within 0.5 eV of the gap. At 300, 600 and 900 K it is still rising at one of those limits. At 300 and 600 K its coefficient is under 100 μV/K in size, so the carriers' own conduction of heat would leave a poor thermoelectric.", "The remaining notes are on the crystal's structure and ground state.", "The crystal lies 10 meV per atom above another structure of this formula, a measured one (COD 1010291) in space group P6_3/mmc."]}, "run_times": {"this_property": ["r²SCAN single point, 2 runs (4 atoms): 4 s (5×5×5 k-mesh) and 5 s (7×7×7 k-mesh) on 4 vCPUs (AMD EPYC).", "r²SCAN single point with band energies, 3 runs (4 atoms, 6×6×6 k-mesh): from 5 s (bands at 2 k-points) to 7 s (bands at 45 k-points) on 4 vCPUs (AMD EPYC), summing to 18 s.", "r²SCAN+SOC single point with band energies, 4 runs (4 atoms, 6×6×6 k-mesh): from 12 s (bands at 7 k-points) to 23 s (bands at 58 k-points) on 4 vCPUs (Intel Xeon), summing to 61 s.", "BoltzTraP2, band interpolation and Boltzmann transport (4 atoms, 3 bands, 74 irreducible k-points): 7 s on 4 vCPUs (AMD EPYC).", "BoltzTraP2, band interpolation and search for valleys (4 atoms, 3 bands, 74 irreducible k-points): 8 s on 4 vCPUs (AMD EPYC).", "Together these used 6.9 vCPU-minutes."]}}